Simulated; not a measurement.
{"formula": "Bi2CuMnSe5", "space_group": "Cmc2_1", "property": "relaxed structure and formation energy", "method": {"name": "r²SCAN+rVV10", "program": "dft"}, "notes": ["A learned potential took the relaxation's first steps, and DFT finished it. No distortion of lower symmetry was looked for, except any that an order of spins or orbitals brings, so the crystal may be unstable against one.", "The values with spin–orbit coupling rest on a further run, with no atom moved and the spins started along c. All the others leave it out. In our tests on four compounds of Pb, formation energies lay 0.12 eV per atom below measured enthalpies on average without the coupling, and 0.03 below with it.", "The hull is built from a list of measured and predicted phases of these elements, in the same method. Most of those were relaxed by a learned potential and then loosely by DFT, which in a few left the potential's cell as it was.", "In our tests the cohesive energies of 22 transition metals missed by 0.4 eV per atom on average, and a compound carries its elements' errors in proportion.", "Without spin–orbit coupling, which lowers free atoms of Tl, Pb, Bi and Po, the cohesive energy is too high.", "The states at the Fermi level are averaged over about 0.1 eV.", "A label such as Bi1 counts that element's sites, in the structure's order.", "Our list of phases has no other structure of this formula, so none was compared.", "Without a U, r²SCAN+rVV10 can turn an insulating sulfide or selenide with moments into a metal, as r²SCAN did GaV₄S₈ in our tests, though most such metals had no gap in HSE06 either.", "r²SCAN+rVV10 can give a metal moments that are too large, or that the real one lacks, and can choose the wrong order."], "caution": "Some of these results are doubtful; see the notes after them.", "values": {"formation_energy_eV_per_atom": -0.434, "energy_above_hull_meV_per_atom": 65, "cohesive_energy_eV_per_atom": 3.34, "band_gap_eV": 0.0, "states_at_fermi_level_per_eV_per_atom": 0.34, "unenhanced_sommerfeld_coefficient_mJ_per_K2_per_mol_of_atoms": 0.81, "density_g_per_cm3": 7.22, "volume_Å3_per_atom": 23.79, "magnetic_order": "ferromagnetic", "kind_of_order_is_decided_in_this_method": true, "net_moment_μB_per_formula_unit": 4.0, "formation_energy_with_spin_orbit_eV_per_atom": -0.386, "band_gap_with_spin_orbit_eV": 0.0, "states_at_fermi_level_with_spin_orbit_per_eV_per_atom": 0.35, "dimensions_of_bonding": 3, "is_polar": true, "nearest_neighbours_Å": {"Cu–Se": 2.37, "Mn–Se": 2.62, "Bi–Se": 2.77}, "neighbours": {"Bi1": "7 Se (3 at 2.77 to 2.79, 2 at 3.14 and 2 at 3.58 Å) [1 more Se at 3.74 Å]", "Bi2": "8 Se (3 at 2.78 to 2.79 and 5 at 3.27 to 3.57 Å)", "Cu": "5 Se (4 at 2.37 to 2.42 and 1 at 3.25 Å) and 2 Mn at 2.93 Å", "Mn": "6 Se at 2.62 to 2.76 Å and 2 Cu at 2.93 Å [MnSe₆ octahedron, angles 84 to 99°]", "Se1": "2 Cu at 2.37 Å (113° apart), 1 Mn at 2.76 Å and 2 Bi at 2.77 and 3.57 Å", "Se2": "2 Mn at 2.68 Å, 3 Bi (1 at 2.78 and 2 at 3.14 Å) and 1 Cu at 3.25 Å", "Se3": "1 Cu at 2.42 Å, 2 Mn at 2.62 Å and 2 Bi at 3.27 Å", "Se4": "1 Mn at 2.66 Å and 4 Bi (2 at 2.79 and 2 at 3.58 Å)", "Se5": "1 Cu at 2.41 Å and 4 Bi (2 at 2.79 and 2 at 3.37 Å)"}, "shortest_distances_of_other_pairs_Å": {"Bi–Mn": 3.73, "Bi–Bi": 3.95, "Cu–Cu": 3.95, "Mn–Mn": 3.95}, "lowest_mixture_of_other_formulas": [{"formula": "Bi2Se3", "space_group": "R-3m", "share_of_atoms": 0.556, "formation_energy_eV_per_atom": -0.439, "structure_is_from": "the Materials Project"}, {"formula": "CuMn2Se4", "space_group": "Fd-3m", "share_of_atoms": 0.194, "formation_energy_eV_per_atom": -0.653, "structure_is_by_analogy": true}, {"formula": "Cu3Se2", "space_group": "P-42_1m", "share_of_atoms": 0.139, "formation_energy_eV_per_atom": -0.182, "structure_is_from": "the Materials Project"}, {"formula": "MnSe", "space_group": "P6_3/mmc", "share_of_atoms": 0.111, "formation_energy_eV_per_atom": -0.93, "structure_is_from": "the Materials Project"}], "energy_above_that_mixture_meV_per_atom": 65}, "structure": {"cell": {"a": 3.949, "b": 17.883, "c": 12.125}, "sites": [["Bi", "4a", 0, 0.1004, 0], ["Bi", "4a", 0, 0.1354, 0.3954], ["Cu", "4a", 0, 0.4179, 0.1873], ["Mn", "4a", 0, 0.1996, 0.7298], ["Se", "4a", 0, 0.0496, 0.7842], ["Se", "4a", 0, 0.2907, 0.3791], ["Se", "4a", 0, 0.3006, 0.0883], ["Se", "4a", 0, 0.3486, 0.7344], ["Se", "4a", 0, 0.4913, 0.0206]], "relaxed_in": "r²SCAN+rVV10", "before_relaxation": {"source": "a calculated one from the Alexandria database", "space_group": "Cmc2_1", "cell": {"a": 4.012, "b": 18.367, "c": 12.247}, "sites": [["Bi", "4a", 0, 0.0975, 0], ["Bi", "4a", 0, 0.1458, 0.4042], ["Cu", "4a", 0, 0.4155, 0.1798], ["Mn", "4a", 0, 0.1962, 0.7324], ["Se", "4a", 0, 0.0585, 0.7789], ["Se", "4a", 0, 0.2951, 0.3784], ["Se", "4a", 0, 0.2975, 0.0892], ["Se", "4a", 0, 0.3376, 0.74], ["Se", "4a", 0, 0.4904, 0.0157]]}}, "notes_on_the_results": {"notes": ["Through its 7 Se, Bi1 shares faces with 3 Bi and 1 Mn, edges with 1 Bi and 2 Cu, and corners with 6 Bi, 2 Cu and 4 Mn. Through its 8 Se, Bi2 shares faces with 3 Bi, edges with 1 Bi, 2 Cu and 3 Mn, and corners with 6 Bi, 3 Cu and 3 Mn. Through its 5 Se, Cu shares faces with 2 Mn, edges with 4 Bi, and corners with 5 Bi and 2 Cu (Cu–Se–Cu 113°). Through its 6 Se, Mn shares faces with 1 Bi and 2 Cu, edges with 3 Bi and 2 Mn, and corners with 7 Bi.", "The strongest bonds, judged by their lengths, form layers, but the longer bonds between those add up to enough for the network to count as three-dimensional. They wouldn't if all were about 0.1 Å longer, so calling it three-dimensional says little about how firmly the layers hold.", "The formation energy is relative to rhombohedral Bi, fcc Cu, antiferromagnetic δ-Mn (lower in r²SCAN+rVV10 than its usual form) and trigonal Se."], "on_the_method": {"known_error": "On compounds with a large volume per atom in our tests, it missed measured formation enthalpies by 0.06 eV per atom and volumes by 1.7% on average. Its competing phases and elements may have used any of our builds. Put on one zero, their energies agreed within 0.13 meV per atom in nine of ten, but about one magnetic run in fifty ended in another state."}}, "run_times": {"relaxation_and_ground_state": ["The learned potential PET-OMat, first guess at the structure, which DFT may not use (18 atoms): 9 s on 4 vCPUs (Intel Xeon).", "r²SCAN+rVV10 single point (18 atoms, 20 k-points, spin-polarised): 53 s on 4 vCPUs (AMD EPYC).", "r²SCAN+rVV10 single point, 10 runs (spin-polarised, light settings): from 18 s (18 atoms, 160 k-points) to 2.1 min (72 atoms, 40 k-points) on 16 vCPUs, summing to 9.6 min.", "r²SCAN+rVV10 relaxation, 4 runs (spin-polarised): from 72 s (18 atoms, 240 k-points, 4 steps) to 2.4 min (36 atoms, 108 k-points, 6 steps) on 16 vCPUs (AMD EPYC), summing to 7.9 min.", "r²SCAN+rVV10 single point with band energies, 2 runs (18 atoms, 240 k-points, spin-polarised): 64 s (bands at 4 k-points) and 1.9 min (bands at 118 k-points) on 16 vCPUs (AMD EPYC).", "r²SCAN+rVV10 single point with density of states (18 atoms, 81 k-points, 648-point k-mesh for the density of states, spin-polarised): 83 s on 16 vCPUs (AMD EPYC).", "r²SCAN+rVV10+SOC single point with density of states (18 atoms, 81 k-points, 648-point k-mesh for the density of states): 4.8 min on 16 vCPUs (AMD EPYC).", "Together these used 7.2 vCPU-hours."]}}